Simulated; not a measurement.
{"formula": "CaPdZn11", "space_group": "C2/m", "property": "plasma frequency and Fermi velocity", "method": {"name": "r²SCAN", "program": "The DFT code and BoltzTraP2 26.3.1", "known_error": "In our tests on 28 metals, its plasma frequencies missed the measured ones by 13% in the median and were mostly too high, most of all in the magnets Fe and FeSn, at 1.7 and 2.6 times the measured."}, "notes": ["BoltzTraP2 interpolated the bands from 6280 irreducible k-points. The sums over the Fermi surface are at 300 K, without spin–orbit coupling. The plasma frequency is Drude's, unscreened. All electrons are taken to have one mean free path λ, which isn't calculated. Correlations that make electrons heavier are left out."], "structure": {"cell": {"a": 5.12, "b": 12.63, "c": 6.686, "beta": 111.64}, "sites": [["Ca", "2a", 0, 0, 0], ["Pd", "2c", 0, 0, 0.5], ["Zn", "2d", 0, 0.5, 0.5], ["Zn", "4e", 0.25, 0.25, 0], ["Zn", "8j", 0.1079, 0.3884, 0.2197], ["Zn", "8j", 0.1666, 0.176, 0.356]], "relaxed_in": "r²SCAN", "starting_structure": "a calculated one from the Alexandria database"}, "values": {"plasma_frequency_eV": 5.56, "rms_fermi_velocity_1e5_m_per_s": 7.38, "resistivity_times_mean_free_path_1e-16_ohm_m2": 12.6, "lowest_plasma_frequency_eV": 5.11, "highest_plasma_frequency_eV": 6.17, "resistivity_times_mean_free_path_along_best_axis_1e-16_ohm_m2": 10.8, "resistivity_times_mean_free_path_along_worst_axis_1e-16_ohm_m2": 14.1}, "ground_state": {"method": "r²SCAN", "program": "dft", "energy_above_hull_meV_per_atom": 38, "magnetic_order": "none"}, "notes_on_the_results": {"notes": ["The plasma frequency is 6.17 eV at 2° from a, 5.35 at 2° from the normal to the ab plane and 5.11 along b, with a root mean square of 5.56. On their own k-mesh, these sums have 0.34 states per eV and atom at the Fermi level.", "The resistivity times λ is 10.8 × 10⁻¹⁶ Ω m² at 6° from a, 13.5 at 6° from the normal to the ab plane and 14.1 along b, with a harmonic mean of 12.6."]}, "run_times": {"this_property": ["r²SCAN single point with band energies, 13 runs (13 atoms, 240 k-points): from 15 s (bands at 125 k-points) to 58 s (bands at 1,570 k-points) on 16 vCPUs (AMD EPYC), summing to 7.3 min.", "BoltzTraP2, band interpolation and Boltzmann transport, 4 runs (13 atoms, 7 bands): from 8 s (125 irreducible k-points) to 34 s (2,367 irreducible k-points) on 4 vCPUs (Intel Xeon), summing to 64 s.", "BoltzTraP2, band interpolation and Boltzmann transport (13 atoms, 7 bands, 6,280 irreducible k-points): 99 s on 32 vCPUs (AMD EPYC).", "Together these used 2.9 vCPU-hours."]}}